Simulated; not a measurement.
{"formula": "TlCeP2S6", "space_group": "P2_1/c", "property": "orbital make-up of the electronic states", "method": {"name": "r²SCAN, with Löwdin's projections of the states", "program": "our DFT code", "known_error": "In our tests on 61 crystals, our DFT code and VASP agreed within 0.05 eV on a centre and 1 point on a share nine times in ten, but another choice of orbitals often changes a share by 10 to 60% of itself, and typically moves a centre by 0.1 eV, or by 0.3 for an early metal's d and 0.7 for a metal's p."}, "notes": ["Our DFT code projects the states on free atoms' orbitals, made orthogonal by Löwdin's method, and our own script averages over energy, so counts and shares are approximate.", "A shell's centre is the mean energy of the middle 80% of its filled states, over all its element's atoms, and its marks are the means around their 10% and 90% points. Its count includes its share of the bonds, so a formally empty shell has one too.", "Energies are from the valence-band top, and states are counted down to −12 eV, or −17 for Tl 6s, Tl 6p, Ce 5d, P 3p and S 3p. A shell may have gaps between its marks, so its centre is a mean and needn't be a level. Weight in a distant band can pull a mark far out, and the centre too.", "The shares of the highest filled and the lowest empty state are means over any states that are degenerate with them. Those within 0.3 eV can differ, since a flatter band nearby can outweigh that state.", "The rest of the states lies in shells that aren't named, such as most elements' outer s, or in no orbital, as between the atoms. Most metals' empty p shells aren't projected on, so their neighbours' counts and shares take in part of that weight.", "The d shell of Ce is wide enough to take in part of the neighbours' states, so its weight in the filled states can be too high.", "These states are calculated without spin–orbit coupling, which would split Ce 4f and Tl 6p.", "The remaining notes are on the crystal's structure and ground state.", "r²SCAN leaves the 4f electron of trivalent Ce at the Fermi level, which can make an insulator a metal. A partly filled 4f shell has several states in r²SCAN, and a calculation can end in one that is up to 0.1 eV per atom above the lowest.", "r²SCAN can choose the wrong magnetic order, or give one to a crystal that really has none."], "caution": "The crystal's structure or ground state is in some doubt; see the notes after the results.", "structure": {"cell": {"a": 12.151, "b": 7.536, "c": 11.407, "beta": 109.36}, "sites": [["Tl", "4e", 0.1272, 0.0952, 0.373], ["Ce", "4e", 0.352, 0.6071, 0.5975], ["P", "4e", 0.2128, 0.621, 0.2703], ["P", "4e", 0.3302, 0.0988, 0.7563], ["S", "4e", 0.1193, 0.5252, 0.3711], ["S", "4e", 0.1337, 0.7064, 0.0953], ["S", "4e", 0.2279, 0.215, 0.1449], ["S", "4e", 0.3268, 0.6905, 0.865], ["S", "4e", 0.4104, 0.1846, 0.9329], ["S", "4e", 0.4467, 0.5202, 0.1872]], "relaxed_in": "r²SCAN", "starting_structure": "a calculated one from the Materials Project"}, "values": {"filled_shells": {"Tl 6s": {"electrons_per_atom": 2.0, "centre_eV": -4.31, "lower_mark_eV": -6.1, "upper_mark_eV": -1.2}, "Tl 6p": {"electrons_per_atom": 0.8, "centre_eV": null, "lower_mark_eV": null, "upper_mark_eV": -1.7}, "Ce 5d": {"electrons_per_atom": 1.6, "centre_eV": null, "lower_mark_eV": null, "upper_mark_eV": -1.7}, "Ce 4f": {"electrons_per_atom": 1.2, "centre_eV": -0.17, "lower_mark_eV": -1.9, "upper_mark_eV": 0.0}, "P 3p": {"electrons_per_atom": 2.9, "centre_eV": null, "lower_mark_eV": null, "upper_mark_eV": -3.5}, "S 3p": {"electrons_per_atom": 4.5, "centre_eV": -3.03, "lower_mark_eV": -6.4, "upper_mark_eV": -1.3}}, "shares_within_0.3_eV_of_the_valence_band_top_percent": {"Ce 4f": 98, "S 3p": 2}, "shares_within_0.3_eV_of_the_conduction_band_bottom_percent": {"Ce 4f": 97, "S 3p": 2, "Ce 5d": 1, "the rest": 1}, "shares_of_the_highest_filled_state_percent": {"Ce 4f": 97, "S 3p": 2}, "shares_of_the_lowest_empty_state_percent": {"Ce 4f": 98, "S 3p": 1, "Ce 5d": 1, "the rest": 1}, "other_spins_edge_below_the_valence_band_top_eV": 0.84, "other_spins_edge_above_the_conduction_band_bottom_eV": 0.81, "top_and_bottom_have_opposite_spins": false}, "ground_state": {"method": "r²SCAN", "program": "our DFT code", "energy_above_hull_meV_per_atom": 0, "magnetic_order": "ferromagnetic", "kind_of_order_is_decided_in_this_method": false}, "notes_on_the_results": {"notes": ["Part of Tl 6p lies far down, among the s bands, which pull its lower mark down to −13.8 eV, and can pull its centre too, which comes out at −4.41 eV, so neither is given as a value.", "Part of Ce 5d lies far down, among the s bands, which pull its lower mark down to −12.2 eV, and can pull its centre too, which comes out at −3.97 eV, so neither is given as a value.", "Part of P 3p lies far down, among the s bands, which pull its lower mark down to −13.6 eV, and can pull its centre too, which comes out at −7.83 eV, so neither is given as a value.", "The remaining notes are on the crystal's structure and ground state.", "The magnetic order is undecided, since the lowest states are too close to rank with confidence.", "Beside the open 4f shell of trivalent Ce, the gap in r²SCAN usually opens at the 4f levels, and one of this size was typically a third of HSE06's in our tests."]}, "run_times": {"this_property": ["Our DFT code, r²SCAN single point with density of states (40 atoms, 36 k-points, 240-point k-mesh for the density of states, spin-polarised): 11 min on 16 vCPUs (AMD EPYC)."]}}